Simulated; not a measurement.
{"formula": "Hf2CS", "space_group": "R3m", "property": "orbital make-up of the electronic states", "method": {"name": "r²SCAN, with Löwdin's projections of the states", "program": "our DFT code", "known_error": "In our tests on 61 crystals, our DFT code and VASP agreed within 0.05 eV on a centre and 1 point on a share nine times in ten, but another choice of orbitals often changes a share by 10 to 60% of itself, and typically moves a centre by 0.1 eV, or by 0.3 for an early metal's d and 0.7 for a metal's p."}, "notes": ["Our DFT code projects the states on free atoms' orbitals, made orthogonal by Löwdin's method, and our own script averages over energy, so counts and shares are approximate.", "A shell's centre is the mean energy of the middle 80% of its filled states, over all its element's atoms, and its marks are the means around their 10% and 90% points. Its count includes its share of the bonds, so a formally empty shell has one too.", "Energies are from the Fermi level, and states are counted down to −17 eV. A shell may have gaps between its marks, so its centre is a mean and needn't be a level. Weight in a distant band can pull a mark far out, and the centre too.", "Densities of states are of both spins, and are converged to about 5%, except beside narrow peaks and in dips. Those at the Fermi level are averaged over about 0.1 eV, so beside a steep edge they take in its tail.", "The rest of the states lies in shells that aren't named, such as most elements' outer s, or in no orbital, as between the atoms. Most metals' empty p shells aren't projected on, so their neighbours' counts and shares take in part of that weight.", "These states are calculated without spin–orbit coupling, which would split Hf 5d."], "caution": "The crystal's structure or ground state is in some doubt; see the notes after the results.", "structure": {"cell": {"a": 3.36, "c": 18.224}, "sites": [["Hf", "3a", 0, 0, 0], ["Hf", "3a", 0, 0, 0.1993], ["C", "3a", 0, 0, 0.5949], ["S", "3a", 0, 0, 0.766]], "relaxed_in": "r²SCAN", "starting_structure": "a calculated one from the Alexandria database"}, "values": {"filled_shells": {"Hf 5d": {"electrons_per_atom": 3.0, "centre_eV": null, "lower_mark_eV": null, "upper_mark_eV": -1.1}, "C 2p": {"electrons_per_atom": 3.3, "centre_eV": -4.22, "lower_mark_eV": -6.1, "upper_mark_eV": -3.3}, "S 3p": {"electrons_per_atom": 4.6, "centre_eV": -5.79, "lower_mark_eV": -7.6, "upper_mark_eV": -3.7}}, "states_at_the_fermi_level_per_eV_per_atom": 0.084, "mean_states_per_eV_per_atom_in_ranges_from_the_fermi_level": {"−1.5 to 0 eV": 0.19, "−0.3 to 0 eV": 0.039, "0 to 0.3 eV": 0.17, "0 to 1.5 eV": 0.44}, "shares_at_the_fermi_level_percent": {"Hf 5d": 83, "C 2p": 6, "S 3p": 4, "the rest": 7}, "states_at_the_fermi_level_per_eV_per_atom_of_its_element": {"Hf 5d": 0.14, "C 2p": 0.021, "S 3p": 0.013}}, "ground_state": {"method": "r²SCAN", "program": "our DFT code", "energy_above_hull_meV_per_atom": 18, "magnetic_order": "none"}, "notes_on_the_results": {"notes": ["Part of Hf 5d lies far down, among the s bands, which pull its lower mark down to −11.0 eV, and can pull its centre too, which comes out at −4.44 eV, so neither is given as a value.", "Within 1.5 eV of the Fermi level the density of states, per eV and atom and averaged over about 0.1 eV, is highest (0.65) at +1.25 eV. Within 1.5 eV of the Fermi level it is lowest (0.033) at −0.20 eV.", "The remaining notes are on the crystal's structure and ground state.", "The crystal lies 18 meV per atom above another structure of this formula, one from the Materials Project in space group P6_3/mmc."]}, "run_times": {"this_property": ["Our DFT code, r²SCAN single point with density of states (4 atoms, 12×12×12 k-mesh, 23×23×23 k-mesh for the density of states): 20 s on 16 vCPUs (Intel Xeon)."]}}